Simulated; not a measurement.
{"formula": "Sr3RhSb3", "space_group": "C2/m", "property": "orbital make-up of the electronic states", "method": {"name": "r²SCAN+rVV10, with Löwdin's projections of the states", "program": "our DFT code", "known_error": "In our tests on 61 crystals, our DFT code and VASP agreed within 0.05 eV on a centre and 1 point on a share nine times in ten, but another choice of orbitals often changes a share by 10 to 60% of itself, and typically moves a centre by 0.1 eV, or by 0.3 for an early metal's d and 0.7 for a metal's p."}, "notes": ["Our DFT code projects the states on free atoms' orbitals, made orthogonal by Löwdin's method, and our own script averages over energy, so counts and shares are approximate.", "A shell's centre is the mean energy of the middle 80% of its filled states, over all its element's atoms, and its marks are the means around their 10% and 90% points. Its count includes its share of the bonds, so a formally empty shell has one too.", "Energies are from the Fermi level, and states are counted down to −12 eV, or −17 for Sb 5s and Sb 5p. A shell may have gaps between its marks, so its centre is a mean and needn't be a level. Weight in a distant band can pull a mark far out, and the centre too.", "Densities of states are of both spins, and are converged to about 5%, except beside narrow peaks and in dips. Those at the Fermi level are averaged over about 0.1 eV, so beside a steep edge they take in its tail.", "The rest of the states lies in shells that aren't named, such as most elements' outer s, or in no orbital, as between the atoms. Most metals' empty p shells aren't projected on, so their neighbours' counts and shares take in part of that weight.", "The empty d shell of Sr is projected on for the shares, and not for the counts.", "The d shell of Sr is wide enough to take in part of the neighbours' states, so its weight at the Fermi level can be too high.", "These states are calculated without spin–orbit coupling, which would split Sb 5p."], "values": {"filled_shells": {"Rh 4d": {"electrons_per_atom": 8.6, "centre_eV": -2.22, "lower_mark_eV": -3.8, "upper_mark_eV": -0.7}, "Sb 5s": {"electrons_per_atom": 1.7, "centre_eV": -9.12, "lower_mark_eV": -10.3, "upper_mark_eV": -6.4}, "Sb 5p": {"electrons_per_atom": 4.2, "centre_eV": -2.27, "lower_mark_eV": -4.1, "upper_mark_eV": -0.5}}, "states_at_the_fermi_level_per_eV_per_atom": 0.44, "mean_states_per_eV_per_atom_in_ranges_from_the_fermi_level": {"−1.5 to 0 eV": 0.71, "−0.3 to 0 eV": 0.59, "0 to 0.3 eV": 0.35, "0 to 1.5 eV": 0.35}, "shares_at_the_fermi_level_percent": {"Sb 5p": 41, "Rh 4d": 26, "Sr 4d": 24, "Sb 5s": 2, "the rest": 6}, "states_at_the_fermi_level_per_eV_per_atom_of_its_element": {"Sr 4d": 0.25, "Rh 4d": 0.81, "Sb 5s": 0.019, "Sb 5p": 0.42}}, "structure": {"cell": {"a": 12.035, "b": 4.537, "c": 16.285, "beta": 107.84}, "sites": [["Sr", "4i", 0.0249, 0, 0.2378], ["Sr", "4i", 0.1809, 0, 0.0837], ["Sr", "4i", 0.387, 0, 0.3933], ["Rh", "4i", 0.3192, 0, 0.6003], ["Sb", "4i", 0.1312, 0, 0.4572], ["Sb", "4i", 0.2513, 0, 0.7429], ["Sb", "4i", 0.4461, 0, 0.0669]], "relaxed_in": "r²SCAN+rVV10", "starting_structure": "a calculated one from the Alexandria database"}, "ground_state": {"method": "r²SCAN+rVV10", "program": "our DFT code", "energy_above_hull_meV_per_atom": 107, "magnetic_order": "none"}, "notes_on_the_results": {"notes": ["Within 1.5 eV of the Fermi level the density of states, per eV and atom and averaged over about 0.1 eV, is highest (1.01) at the lower end of that range. Within 1.5 eV of the Fermi level it is lowest (0.19) at +1.40 eV."]}, "run_times": {"this_property": ["Our DFT code, r²SCAN+rVV10 single point with density of states, 2 runs (14 atoms, 9×9×9 k-mesh, 16×16×16 k-mesh for the density of states): 3.0 to 9.7 min each on 16 vCPUs.", "Of these, the runs added for the analysis of the shells (methods run: r²SCAN+rVV10) used 48 vCPU-minutes.", "Of these, the runs added for the analysis of the Fermi level (methods run: r²SCAN+rVV10) used 2.6 vCPU-hours.", "A calculation may also rest on runs that weren't added for it."]}}